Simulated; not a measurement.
{"formula": "Y(SeO3)F", "space_group": "P2_1/m", "property": "Bader charges", "method": {"name": "r²SCAN, with Bader's analysis of the density", "program": "our DFT code", "known_error": "In our tests on over 100 crystals, our DFT code's and VASP's mean charges of an element differed by 0.01 e in the median, and by about 0.3 e at most, in perchlorates, where our DFT code's match a calculation with all the electrons."}, "notes": ["A Bader charge is not an oxidation state: in a salt it's usually smaller, and in an alloy it also counts how the atoms share the space.", "Our own script averages the atoms' charges, and gives any maximum of the density on a bond between two like atoms of a non-metal or metalloid to those atoms.", "The remaining notes are on the crystal's structure and ground state.", "A real form can lie above another if it is made at high pressure or temperature. DFT can also misrank two forms, as r²SCAN puts rutile above anatase, and hcp Co above bcc.", "The gap in r²SCAN is typically 20 to 30% too narrow, by our tests."], "caution": "The crystal's structure or ground state is in some doubt; see the notes after the results.", "values": {"mean_charges_e": {"Y": 2.36, "Se": 2.11, "O": -1.22, "F": -0.82}, "mean_basin_volumes_Å3": {"Y": 12.3, "Se": 18.4, "O": 16.8, "F": 18.4}}, "structure": {"cell": {"a": 4.387, "b": 7.012, "c": 6.562, "beta": 95.68}, "sites": [["Y", "2e", 0.0401, 0.25, 0.1326], ["Se", "2e", 0.8175, 0.25, 0.6482], ["O", "2e", 0.0781, 0.25, 0.4797], ["O", "4f", 0.0566, 0.5741, 0.1808], ["F", "2e", 0.5396, 0.25, 0.1411]], "relaxed_in": "r²SCAN", "starting_structure": "a calculated one from the Materials Project"}, "ground_state": {"method": "r²SCAN", "program": "our DFT code", "energy_above_hull_meV_per_atom": 11, "magnetic_order": "none"}, "notes_on_the_results": {"notes": ["The remaining notes are on the crystal's structure and ground state.", "Another structure of this formula, one from the Materials Project in space group P2_1/c, lies 7 meV per atom below the crystal."]}, "run_times": {"this_property": ["Our DFT code, r²SCAN single point with Bader charges (12 atoms, 192 k-points): 23 s on 4 vCPUs (Intel Xeon)."]}}